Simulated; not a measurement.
{"formula": "AgPb2MnCl8", "space_group": "P2/m", "property": "magnetic ground state among collinear orders", "method": {"name": "r²SCAN+U+rVV10 (U = 1.7 eV on Mn)", "program": "dft", "known_error": "On oxides and halides with a U in our tests, it told rightly whether a magnet has a net moment or is an antiferromagnet in 158 of 184, missed measured ordered moments by 0.3 μB on average, and gave an order to 10 of 11 that really have none. Its competing phases and elements may have used any of our builds. Put on one zero, their energies agreed within 0.13 meV per atom in nine of ten, but about one magnetic run in fifty ended in another state."}, "notes": ["The moments are spins alone, and a site's is that within a sphere whose radius is about 0.4 of its atom's shortest bond.", "A label such as Cl1 counts that element's sites, in the structure's order.", "The values with spin–orbit coupling rest on a further run, with no atom moved and the spins started along c. All the others leave it out."], "caution": "Some of these results are doubtful; see the notes after them.", "structure": {"cell": {"a": 6.123, "b": 8.134, "c": 6.433, "beta": 90.2}, "sites": [["Ag", "1a", 0, 0, 0], ["Pb", "2l", 0.5, 0.2497, 0.5], ["Mn", "1b", 0, 0.5, 0], ["Cl", "2m", 0.2327, 0, 0.6858], ["Cl", "2n", 0.2367, 0.5, 0.6699], ["Cl", "4o", 0.2262, 0.2738, 0.1451]], "relaxed_in": "r²SCAN+U+rVV10 (U = 1.7 eV on Mn)", "starting_structure": "a calculated one from the Alexandria database"}, "values": {"magnetic_order": "antiferromagnetic", "kind_of_order_is_decided_in_this_method": true, "net_moment_μB_per_formula_unit": 0.0, "site_moments_μB": {"Ag": [0.15, -0.15], "Mn": [4.37, -4.37], "Cl1": [0.04, -0.04]}, "with_spin_orbit": {"sizes_of_spin_moments_μB": {"Ag": 0.14, "Mn": 4.37}}, "without_it_on_the_same_k_points": {"sizes_of_spin_moments_μB": {"Ag": 0.15, "Mn": 4.37}}, "list_of_orders": [{"order": "the ground state's order (spins opposed in all of the Mn–Mn pairs at 6.12 Å, all at 6.43 Å and none at 8.13 Å)", "energy_meV_per_magnetic_atom": -10.2}, {"order": "spins opposed in half of the Mn–Mn pairs at 6.12 Å, half at 6.43 Å and none at 8.13 Å", "energy_meV_per_magnetic_atom": -0.3}, {"order": "parallel spins", "energy_meV_per_magnetic_atom": 0}, {"order": "spins opposed in none of the Mn–Mn pairs at 6.12 Å, none at 6.43 Å and all at 8.13 Å", "energy_meV_per_magnetic_atom": 2.9}]}, "ground_state": {"method": "r²SCAN+U+rVV10", "program": "dft", "energy_above_hull_meV_per_atom": 74}, "notes_on_the_results": {"notes": ["By their coarse meshes of k-points, the list's energies can be several meV off.", "Spins are opposed in all of the Mn–Mn pairs at 6.12 Å and in all at 6.43 Å. The spins form alternating (1 0 −1) layers, 4.4 Å apart. With its spins parallel, the net moment is 4.20 μB per formula unit, which counts the spin outside the spheres too.", "This is the lowest state found from 18 collinear starts. The list's distances and energies, per Mn, are from rougher runs with fewer k-points, on the structure relaxed from parallel spins. With the full k-points, and relaxed only where that promised a gain, this state lies 5.6 meV per Mn below parallel spins. Relaxing this order promised next to no gain, so its structure is the one to which the parallel start relaxed. The list leaves out further states, from +5.7 up.", "The electrons with a U may settle in several states, and this is the lowest that a search found in this cell.", "The ground state's Fermi level lies about 0.2 eV below a gap of about 3.2 eV, with 2 holes between them for every 24 atoms.", "The crystal comes out as a metal with its U, which suits insulators: a U favours moments, and an order of charges or orbitals that would open a gap can be missed."]}}